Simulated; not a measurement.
{"formula": "Sc5WRu6", "space_group": "Cmmm", "property": "Mössbauer parameters", "of": {"nucleus": "99Ru"}, "method": {"name": "r²SCAN", "program": "dft", "known_error": "In our tests its isomer shifts missed 11 measured ones by 0.06 mm/s on average, of a range of 1.9."}, "notes": ["The parameters are for atoms at rest. Velocities are for the γ ray of 89.4 keV. The coupling is eQVzz, for the excited level's tabulated quadrupole moment Q of +231 mb (Stone, IAEA, INDC(NDS)-0833, 2021). A site's number counts its element's sites in the structure's order.", "The isomer shift is against Ru metal, from the density at the nucleus by a straight line that is fitted to the measured shifts of 11 sites. Four of those are complex ions, which we calculated in salts of our own choice. We haven't compared this nucleus's calculated couplings with measured ones.", "Spin–orbit coupling is left out, which can move the gradients at and beside W. In our tests it moved some heavy elements' by next to nothing, and Bi's in Bi₂Se₃ by over half."], "values": {"sites": {"Ru1": {"isomer_shift_mm_per_s": -0.08, "quadrupole_coupling_mm_per_s": -0.15, "Vzz_1e21_V_per_m2": -1.9, "asymmetry": 0.53, "Vzz_axis": "along a"}, "Ru2": {"isomer_shift_mm_per_s": -0.09, "quadrupole_coupling_mm_per_s": -0.06, "Vzz_1e21_V_per_m2": -0.75, "asymmetry": 0.18, "Vzz_axis": "at 14° to its shortest bond (to W)"}}, "mean_isomer_shift_mm_per_s": -0.08}, "structure": {"cell": {"a": 4.487, "b": 13.442, "c": 6.359}, "sites": [["Sc", "2a", 0, 0, 0], ["Sc", "4i", 0, 0.3333, 0], ["Sc", "4j", 0, 0.332, 0.5], ["W", "2d", 0, 0, 0.5], ["Ru", "4l", 0, 0.5, 0.2645], ["Ru", "8n", 0, 0.1601, 0.2567]], "relaxed_in": "r²SCAN", "starting_structure": "a calculated one from the Alexandria database"}, "ground_state": {"method": "r²SCAN", "program": "dft", "energy_above_hull_meV_per_atom": 0, "magnetic_order": "none"}, "notes_on_the_results": {"notes": ["At Ru1, a coarser mesh of k-points changes the quadrupole coupling by 0.01 mm/s.", "At Ru2, a coarser mesh of k-points changes the quadrupole coupling by 0.01 mm/s.", "By Löwdin's projections, Ru1's d orbitals hold 7.48 electrons, and dxy + dx²−y² − (dxz + dyz)/2 − dz² is +0.12, with z along the axis of Vzz; Ru2's d orbitals hold 7.54 electrons, and dxy + dx²−y² − (dxz + dyz)/2 − dz² is +0.12, with z along the axis of Vzz. These counts move charge from anions to cations, so they compare only between sites with like neighbours, and to about 0.03 electron. A positive imbalance makes Vzz more positive, but uneven p orbitals, which aren't counted, often outweigh it."]}, "run_times": {"this_property": ["r²SCAN single point with electric field gradients, 2 runs (12 atoms): 11 s (480 k-points) and 19 s (960 k-points) on 16 vCPUs (AMD EPYC).", "r²SCAN single point (12 atoms, 480 k-points): 15 s on 16 vCPUs (AMD EPYC).", "Together these used 12 vCPU-minutes."]}}